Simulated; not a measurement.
{"formula": "MnAg2Au", "space_group": "I4/mmm", "property": "altermagnetism and spin splitting", "method": {"name": "r²SCAN", "program": "dft", "known_error": "Its classing of a given order agreed with a second analysis for all 137 antiferromagnets in our tests, so it is as sure as the calculated order and structure."}, "notes": ["The values leave out spin–orbit coupling.", "The remaining notes are on the crystal's structure and ground state.", "A non-collinear magnetic order, of which none was calculated, may be lower.", "r²SCAN can give a metal moments that are too large, or that the real one lacks, and can choose the wrong order."], "caution": "The crystal's structure or ground state is in some doubt; see the notes after the results.", "values": {"is_altermagnet": false, "largest_spin_moment_within_a_sphere_μB": 4.33}, "structure": {"cell": {"a": 3.995, "c": 8.466}, "sites": [["Mn", "2a", 0, 0, 0], ["Ag", "4d", 0, 0.5, 0.25], ["Au", "2b", 0, 0, 0.5]], "relaxed_in": "r²SCAN", "starting_structure": "a calculated one from the Alexandria database"}, "ground_state": {"method": "r²SCAN", "program": "dft", "energy_above_hull_meV_per_atom": 71, "magnetic_order": "antiferromagnetic"}, "notes_on_the_results": {"notes": ["In the calculated order, spins are opposed in 1/4 of the Mn–Mn pairs at 4.00 Å and in 1/4 at 5.09 Å. The real crystal's pattern can be another.", "It isn't an altermagnet, since a translation takes one spin's atoms to the other's, which makes the two spins' bands the same at every k-point. None of the orders that were searched is one.", "The remaining notes are on the crystal's structure and ground state.", "In its magnetic order, a distortion strains the crystal by up to 0.2%, which is averaged out in the structure that is given."]}}